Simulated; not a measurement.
{"formula": "MgAl2O4", "space_group": "Fd-3m", "property": "the optical frequencies, with the atoms that move in each", "method": {"name": "lattice dynamics at Γ, starting from the crystal as relaxed in r²SCAN0", "program": "our DFT code", "run_in": "r²SCAN0", "as_run": ["Our DFT code calculated the vibrations at Γ by perturbation theory in r²SCAN0, for the relaxed crystal."], "in_general": "The harmonic frequencies at the zone centre of the primitive cell are calculated in the ground state's own method and magnetic order, for a metal or an insulator. They leave out the longitudinal shift, anharmonicity and the rest of the zone, so they can't show that a crystal is stable. Against 15 or more crystals' measurements, r²SCAN's and HSE06's highest frequency was typically 2 or 3% off, more if soft. Our DFT code gives the force constants, or VASP the forces on displaced atoms, from which our own scripts take them. The scripts impose the crystal's symmetry and the acoustic sum rule, and find the modes."}, "notes": ["Our DFT code calculated the vibrations at Γ by perturbation theory in r²SCAN0, for the relaxed crystal."], "values": {"lowest_optical_vibration_at_Γ_in_cm⁻¹": 274, "highest_vibration_at_Γ_without_the_longitudinal_shift_in_cm⁻¹": 795}, "structure": {"origin_choice": 2, "cell": {"a": 8.03}, "sites": [["Mg", "8a", 0.125, 0.125, 0.125], ["Al", "16d", 0.5, 0.5, 0.5], ["O", "32e", 0.2636, 0.2636, 0.2636]], "relaxed_in": "r²SCAN0", "starting_structure": "a measured one from the Crystallography Open Database"}, "notes_on_the_results": {"notes": ["Optical vibrations at Γ in cm⁻¹, each with the element that has the largest share of its kinetic energy: 274 (×3, 80% Al), 318 (×3, 51% Mg), 323 (×3, 71% Mg), 357 (×3, 100% O), 409 (×2, 100% Al), 422 (×2, 100% O), 475 (×3, 80% O), 493 (×3, 52% Al), 578 (×3, 76% O), 598 (×3, 47% Al), 626 (×2, 100% O), 680 (99% Al), 693 (×3, 95% O), 695 (×3, 61% O), 779 (99% O), 795 (100% O). In a polar crystal these are the transverse frequencies.", "Each element's frequency in cm⁻¹, if one of its atoms moved in every primitive cell, all in step, with the other atoms held, as a root mean square over sites and directions: Mg 413, Al 466 and O 546. The root mean square of all the frequencies at Γ, with the three acoustic ones as zero, is 506 cm⁻¹."]}, "run_times": {"this_calculation": ["Our DFT code, r²SCAN0 DFPT Γ-point phonons with their ground state (14 atoms, 4×4×4 k-mesh): 3.0 min on 16 vCPUs (Intel Xeon)."]}}